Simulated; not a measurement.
{"formula": "NaBC6H3F5", "space_group": "P2_1", "property": "band gap", "method": {"name": "HSE06, without phonons or spin–orbit coupling, but for the values that name the coupling", "program": "dft", "known_error": "In our tests on ten ionic halides to which it gave 4 to 6 eV, HSE06 was 1.1 to 2.6 eV narrower than the measured band gap."}, "notes": ["Coordinates of k are in the reciprocal axes of the conventional cell."], "structure": {"cell": {"a": 4.5, "b": 6.14, "c": 12.531, "beta": 89.49}, "sites": [["Na", "2a", 0.2062, 0, 0.4115], ["B", "2a", 0.2924, 0.2337, 0.5954], ["C", "2a", 0.2518, 0.8872, 0.7214], ["C", "2a", 0.3204, 0.5354, 0.1425], ["C", "2a", 0.3299, 0.7601, 0.8084], ["C", "2a", 0.3765, 0.088, 0.6976], ["C", "2a", 0.4109, 0.6548, 0.23], ["C", "2a", 0.451, 0.3344, 0.1234], ["H", "2a", 0.0505, 0.1804, 0.5605], ["H", "2a", 0.2872, 0.4265, 0.6193], ["H", "2a", 0.4818, 0.212, 0.5246], ["F", "2a", 0.0331, 0.8066, 0.6577], ["F", "2a", 0.1119, 0.6101, 0.0774], ["F", "2a", 0.1947, 0.5712, 0.8284], ["F", "2a", 0.2746, 0.8501, 0.2444], ["F", "2a", 0.3685, 0.2152, 0.0404]], "relaxed_in": "r²SCAN+rVV10", "starting_structure": "a measured one from the Crystallography Open Database"}, "values": {"band_gap_eV": 4.99, "gap_type": "indirect", "valence_top_at": "zone-boundary point k = (0.5, 0, 0)", "conduction_bottom_at": "Γ", "least_direct_gap_eV": 5.04, "least_direct_gap_at": "Γ", "band_gap_with_spin_orbit_eV": 4.99}, "ground_state": {"method": "r²SCAN+rVV10", "program": "dft", "energy_above_hull_meV_per_atom": 727, "band_gap_eV": 4.0, "magnetic_order": "none"}, "notes_on_the_results": {"notes": ["Spin–orbit coupling doesn't change the gap in r²SCAN on this structure, and so is taken not to change HSE06's.", "The remaining notes are on the crystal's structure and ground state.", "Its volume ends 8% smaller than in the measured structure from which it began. The calculation leaves out thermal and zero-point expansion."]}, "run_times": {"this_property": ["HSE06 single point with band energies (32 atoms, 18 k-points, bands at 6 k-points): 42 s on 16 vCPUs (AMD EPYC).", "r²SCAN single point (32 atoms, 30 k-points): 20 s on 4 vCPUs (AMD EPYC).", "r²SCAN single point (32 atoms, 112 k-points): 18 s on 16 vCPUs (AMD EPYC).", "r²SCAN single point with band energies, 2 runs (32 atoms, 30 k-points): 10 s (bands at 69 k-points) and 11 s (bands at 25 k-points) on 16 vCPUs (AMD EPYC).", "r²SCAN+SOC single point with band energies (32 atoms, 30 k-points, with a search for the band edges over many further k-points): 94 s on 16 vCPUs (AMD EPYC).", "Together these used 48 vCPU-minutes.", "Of these, the runs added for a study of the band edges with spin–orbit coupling (methods run: r²SCAN, r²SCAN+SOC) used 37 vCPU-minutes.", "A calculation may also rest on runs that weren't added for it."]}}